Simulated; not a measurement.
{"formula": "LaYS3", "space_group": "Pnma", "property": "spin–orbit splittings at the band edges", "method": {"name": "r²SCAN with spin–orbit coupling", "program": "dft", "known_error": "In our tests on 11 semiconductors with no atom heavier than tellurium, r²SCAN's split-off energies were typically 5% under the measured ones (in Carrier and Wei, arXiv:cond-mat/0403409), while its gaps are usually too narrow, and its spin splittings have had only one test against measurement (Sakano et al., arXiv:1205.3005)."}, "notes": ["The bands, and so the gap, were made self-consistent with spin–orbit coupling, with no atom moved.", "The crystal has an inversion, which with time reversal keeps every level twofold, so no band's spins are split.", "The remaining notes are on the crystal's structure and ground state.", "The gap in r²SCAN+rVV10 is typically 20 to 30% too narrow, by our tests."], "caution": "Some of these results are doubtful; see the notes after them.", "structure": {"cell": {"a": 7.423, "b": 9.981, "c": 6.764}, "sites": [["La", "4c", 0.0918, 0.25, 0.4653], ["Y", "4a", 0, 0, 0], ["S", "4c", 0.4458, 0.25, 0.6426], ["S", "8d", 0.1869, 0.5704, 0.6777]], "relaxed_in": "r²SCAN+rVV10", "starting_structure": "a guess, made by putting other elements into another crystal's structure, and relaxing or resizing it with learned potentials"}, "values": {"r²SCAN_gap_without_the_coupling_eV": 2.65, "r²SCAN_gap_with_the_coupling_eV": 2.65, "valence_top_at": "Γ", "conduction_bottom_at": "Γ", "valence_spin_splitting_meV": 0, "valence_spin_splitting_coefficient_α_eV_Å": 0, "conduction_spin_splitting_meV": 0, "conduction_spin_splitting_coefficient_α_eV_Å": 0}, "measured": ["Measured on LaS3Y (P21/m): band gap 2.0 eV (at an unstated temperature)."], "ground_state": {"method": "r²SCAN+rVV10", "program": "dft", "energy_above_hull_meV_per_atom": 26, "magnetic_order": "none"}, "notes_on_the_results": {"notes": ["Without the coupling, the valence edge at Γ has three levels within 233 meV. With it, the second pair of levels there lies 199 meV lower than the first, and the third 291 meV lower. The closest fit to one threefold level has a split-off energy of 120 meV. That doesn't count as a value, since without the coupling another level lies only 182 meV beyond them, and may be among those pairs.", "Without the coupling, the conduction edge isn't a threefold level that lies clear of the other bands, so it gets no split-off energy.", "The remaining notes are on the crystal's structure and ground state.", "The crystal lies 26 meV per atom above another structure of this formula, one from the Materials Project in space group P2_1/m."]}, "run_times": {"this_property": ["r²SCAN single point, 2 runs (20 atoms): 16 s (24 k-points) and 25 s (90 k-points) on 4 vCPUs (AMD EPYC).", "r²SCAN single point with band energies (20 atoms, 24 k-points, bands at 42 k-points): 13 s on 16 vCPUs (AMD EPYC).", "r²SCAN single point with band energies (20 atoms, 24 k-points, bands at 4 k-points): 16 s on 4 vCPUs (AMD EPYC).", "r²SCAN+SOC single point with band energies (20 atoms, 24 k-points, with a search for the band edges over many further k-points): 25 s on 16 vCPUs (AMD EPYC).", "Together these used 14 vCPU-minutes."]}}